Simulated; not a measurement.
{"formula": "Cu3NbS4", "space_group": "P-43m", "property": "relaxed structure and formation energy", "method": {"name": "r²SCAN", "program": "dft", "known_error": "On compounds other than oxides and halides in our tests, it missed measured formation enthalpies by 0.06 eV per atom and volumes by 1.6% on average. Its competing phases and elements may have used one too. Put on one zero, their energies agreed within 0.13 meV per atom in nine of ten, but about one magnetic run in fifty ended in another state."}, "notes": ["A learned potential took the relaxation's first steps, and DFT finished it. No distortion of lower symmetry was looked for, except any that an order of spins or orbitals brings, so the crystal may be unstable against one.", "The hull is built from a list of measured and predicted phases of these elements, in the same method. Most of those were relaxed by a learned potential and then loosely by DFT, which in a few left the potential's cell as it was.", "In our tests the cohesive energies of 22 transition metals missed by 0.4 eV per atom on average, and a compound carries its elements' errors in proportion.", "The formation energy is relative to fcc Cu, bcc Nb and orthorhombic S₈.", "Our list of phases has no other structure of this formula, so none was compared.", "r²SCAN puts Cu's and Ag's filled d levels too high, so such a compound's gap is typically 0.6 to 1.1 eV too narrow, and can close."], "values": {"formation_energy_eV_per_atom": -0.715, "energy_above_hull_meV_per_atom": 0, "cohesive_energy_eV_per_atom": 4.46, "band_gap_eV": 1.83, "gap_is_direct": false, "least_direct_gap_eV": 2.26, "density_g_per_cm3": 4.14, "volume_Å3_per_atom": 20.63, "magnetic_order": "none", "dimensions_of_bonding": 3, "is_polar": false, "nearest_neighbours_Å": {"Nb–S": 2.31, "Cu–S": 2.35}, "neighbours": {"Cu": "4 S at 2.35 Å and 2 Nb at 2.74 Å [CuS₄ tetrahedron]", "Nb": "4 S at 2.31 Å and 6 Cu at 2.74 Å [NbS₄ tetrahedron]", "S": "1 Nb at 2.31 Å and 3 Cu at 2.35 Å"}, "shortest_distances_of_other_pairs_Å": {"Cu–Cu": 3.88}, "lowest_mixture_of_other_formulas": [{"formula": "Cu2Nb3S6", "space_group": "Cmc2_1", "share_of_atoms": 0.458, "formation_energy_eV_per_atom": -1.097, "structure_is_from": "our own calculations"}, {"formula": "CuS", "space_group": "R-3m", "share_of_atoms": 0.333, "formation_energy_eV_per_atom": -0.293, "structure_is_from": "our own calculations"}, {"formula": "Cu3S2", "space_group": "P-42_1m", "share_of_atoms": 0.208, "formation_energy_eV_per_atom": -0.267, "structure_is_by_analogy": true}], "energy_above_that_mixture_meV_per_atom": -59}, "measured": ["Measured at 294 K: a = 5.500 Å (Kars et al., Acta Crystallographica E, 2005; COD 2206580). The relaxed volume is 0.8% smaller. In the measured cell, the relaxed fractional coordinates put every atom within 0.01 Å of its measured place.", "The measured highest infrared-active phonon that isn't an LO mode is 440 cm⁻¹, by infrared reflectivity (quoted by Salas et al., Revista Latinoamericana de Metalurgia y Materiales, 2014).", "Measured: volume 20.80 Å³/atom (294 K, diffraction)."], "structure": {"cell": {"a": 5.485}, "sites": [["Cu", "3c", 0, 0.5, 0.5], ["Nb", "1b", 0.5, 0.5, 0.5], ["S", "4e", 0.2568, 0.2568, 0.2568]], "relaxed_in": "r²SCAN", "before_relaxation": {"source": "a measured one from the Crystallography Open Database", "space_group": "P-43m", "cell": {"a": 5.5}, "sites": [["Cu", "3c", 0, 0.5, 0.5], ["Nb", "1b", 0.5, 0.5, 0.5], ["S", "4e", 0.2574, 0.2574, 0.2574]]}}, "notes_on_the_results": {"notes": ["Through its 4 S, Cu shares edges with 2 Nb, and corners with 8 Cu (Cu–S–Cu 111°). Through its 4 S, Nb shares edges with 6 Cu.", "The CuS in the mixture lies 8 meV per atom below a measured form, which is in space group P6_3/mmc (COD 9009723).", "The relaxed crystal is itself among the listed phases, one from the Materials Project, and the Materials Project or the COD lists a sample in its space group.", "No moments survive from a start with parallel spins.", "The band gap is indirect, from R to X. The least direct gap lies at a point near k = (0.5, 0.5, 0.3). Here k is in the reciprocal axes of the conventional cell."]}, "run_times": {"relaxation_and_ground_state": ["r²SCAN single point, 2 runs (8 atoms): 9 s (256 k-points) and 10 s (54 k-points, spin-polarised) on 4 vCPUs (AMD EPYC).", "r²SCAN relaxation (8 atoms, 54 k-points, 5 steps): 9 s on 4 vCPUs (AMD EPYC).", "r²SCAN single point with band energies, 3 runs (8 atoms, 54 k-points): from 9 s (bands at 36 k-points) to 10 s (bands at 14 k-points) on 4 vCPUs (AMD EPYC), summing to 28 s.", "Together these used 3.7 vCPU-minutes."]}}